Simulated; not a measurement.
{"formula": "Ni(NH3)4(NO2)2", "space_group": "C2/m", "property": "Bader charges", "method": {"name": "r²SCAN+U+rVV10 (U = 2.4 eV on Ni), with Bader's analysis of the density", "program": "our DFT code", "known_error": "In our tests on over 100 crystals, our DFT code's and VASP's mean charges of an element differed by 0.01 e in the median, and by about 0.3 e at most, in perchlorates, where our DFT code's match a calculation with all the electrons."}, "notes": ["Sites are numbered by element in the order of the structure's list, and are given only where an element's atoms differ by 0.05 e or more.", "A Bader charge is not an oxidation state: in a salt it's usually smaller, and in an alloy it also counts how the atoms share the space.", "Our own script averages the atoms' charges, and gives any maximum of the density on a bond between two like atoms of a non-metal or metalloid to those atoms.", "The remaining notes are on the crystal's structure and ground state.", "In our tests on oxides of divalent Mn or Ni, the gap in r²SCAN with a U was mostly too narrow, by up to 1.8 eV.", "r²SCAN+U+rVV10 can choose the wrong magnetic order, or give one to a crystal that really has none."], "caution": "The crystal's structure or ground state is in some doubt; see the notes after the results.", "structure": {"cell": {"a": 10.584, "b": 6.643, "c": 5.79, "beta": 115.07}, "sites": [["Ni", "2a", 0, 0, 0], ["O", "4i", 0.2157, 0, 0.7957], ["O", "4i", 0.3078, 0, 0.2031], ["N", "4i", 0.2007, 0, 0.9999], ["N", "8j", 0.0651, 0.2286, 0.2777], ["H", "8j", 0.0159, 0.3195, 0.7387], ["H", "8j", 0.1087, 0.175, 0.4595], ["H", "8j", 0.1377, 0.3189, 0.2577]], "relaxed_in": "r²SCAN+U+rVV10 (U = 2.4 eV on Ni)", "starting_structure": "a measured one, of the deuterated compound, from the Crystallography Open Database"}, "values": {"mean_charges_e": {"Ni": 1.23, "O": -0.63, "N": -0.63, "H": 0.42}, "charges_of_unlike_sites_e": {"N1": 0.46, "N2": -1.17}, "mean_basin_volumes_Å3": {"Ni": 9.3, "O": 15.2, "N": 12.5, "H": 3.3}}, "ground_state": {"method": "r²SCAN+U+rVV10", "program": "our DFT code", "energy_above_hull_meV_per_atom": 196, "magnetic_order": "ferromagnetic", "kind_of_order_is_decided_in_this_method": false}, "notes_on_the_results": {"notes": ["The remaining notes are on the crystal's structure and ground state.", "Learned potentials relaxed some other structures of this formula and put them higher, and DFT didn't calculate them, so one may still be lower.", "The magnetic order is undecided, since the lowest states are too close to rank with confidence.", "The gap depends on the order: in r²SCAN+U+rVV10 and on the same k-points, another state, with opposed spins and no net moment, has a gap that is 0.09 eV wider."]}, "run_times": {"this_property": ["Our DFT code, r²SCAN+U+rVV10 single point with Bader charges (23 atoms, 240 k-points, spin-polarised): 49 s on 16 vCPUs (Intel Xeon)."]}}